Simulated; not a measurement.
{"formula": "Ba4SnTe5", "space_group": "I4/mmm", "property": "electric field gradients and quadrupole couplings", "method": {"name": "r²SCAN+rVV10", "program": "dft", "known_error": "In our tests on 74 crystals, 83 quadrupole couplings of various elements lay typically 10% from the measured ones, and within 25% four times in five, though small ones can be far off."}, "notes": ["The gradients are for atoms at rest. Vzz is the tensor's principal value of largest size. A coupling is the size of eQVzz/h, for the isotope's tabulated quadrupole moment Q (Stone, IAEA, INDC(NDS)-0833, 2021). A site's number counts its element's sites in the structure's order.", "Spin–orbit coupling is left out, which can move the gradients at and beside Sn and Te. In our tests it moved some heavy elements' by next to nothing, and Bi's in Bi₂Se₃ by over half.", "The remaining notes are on the crystal's structure and ground state.", "Without spin–orbit coupling, a narrow gap in r²SCAN+rVV10 of a compound of Sb, Te, Hg or Tl can be too wide as well as too narrow.", "With spin–orbit coupling a gap in r²SCAN+rVV10 is usually too narrow, so it needn't be nearer the real one than the gap without."], "structure": {"cell": {"a": 4.884, "c": 34.498}, "sites": [["Ba", "4e", 0, 0, 0.1985], ["Ba", "4e", 0, 0, 0.4023], ["Sn", "2a", 0, 0, 0], ["Te", "2b", 0, 0, 0.5], ["Te", "4e", 0, 0, 0.0953], ["Te", "4e", 0, 0, 0.3003]], "relaxed_in": "r²SCAN+rVV10", "starting_structure": "a calculated one from the Alexandria database"}, "values": {"sites": {"Ba1": {"Vzz_1e21_V_per_m2": 3.06, "asymmetry": 0.0, "Vzz_axis": "along c (towards a neighbouring Te)", "isotope": "137Ba", "quadrupole_coupling_size_MHz": 17.4, "highest_NQR_line_MHz": 8.72}, "Ba2": {"Vzz_1e21_V_per_m2": -0.091, "asymmetry": 0.0, "Vzz_axis": "along c (towards a neighbouring Te)", "isotope": "137Ba", "quadrupole_coupling_size_MHz": 0.517, "highest_NQR_line_MHz": 0.258}, "Sn": {"Vzz_1e21_V_per_m2": -3.54, "asymmetry": 0.0}, "Te1": {"Vzz_1e21_V_per_m2": -37.0, "asymmetry": 0.0}, "Te2": {"Vzz_1e21_V_per_m2": 16.2, "asymmetry": 0.0}, "Te3": {"Vzz_1e21_V_per_m2": 1.66, "asymmetry": 0.0}}}, "ground_state": {"method": "r²SCAN+rVV10", "program": "dft", "energy_above_hull_meV_per_atom": 48, "magnetic_order": "none"}, "notes_on_the_results": {"notes": ["The remaining notes are on the crystal's structure and ground state.", "Another structure of this formula, one from Alexandria in space group I4, lies 14 meV per atom below the crystal."]}, "run_times": {"this_property": ["r²SCAN+rVV10 single point with electric field gradients (10 atoms, 128 k-points): 23 s on 4 vCPUs (AMD EPYC)."]}}